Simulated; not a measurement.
{"formula": "Ba12Cl5F19", "space_group": "P-62m", "property": "phonon spectrum", "method": {"name": "harmonic phonons by finite displacements in r²SCAN", "program": "The DFT code for the forces and phonopy 4.13 for the interpolation, with our own scripts for the force constants and sums", "known_error": "In our tests of r²SCAN on insulators without moments, the highest optical frequency at Γ, without any longitudinal shift, was typically 1.3% from the measured one (91 crystals) and the entropy at 298 K 1.2% (62), with nine in ten within about 6 and 4%, but one soft polar mode was 30% too low."}, "notes": ["The force constants are from frozen waves at 4 distinct wavevectors, on a superlattice that is at least 8 Å across.", "The LO–TO splitting is from Born charges and ε∞ found by perturbation theory with r²SCAN.", "The optical frequencies at Γ are without the shift of the longitudinal modes.", "On a superlattice under 10 Å across the displacements may be off by 5% or more, since it has few of the long waves on which they rest.", "The sums over the modes are given whether or not the crystal survives to each temperature, and leave out anharmonicity and thermal expansion.", "An instability between the calculated wavevectors could be missed, as could a weak one to a uniform strain.", "The Debye temperature is that of a Debye spectrum with the same mean frequency, and can lie far from the usual one, which rests on the sound waves.", "The dispersion's lines are in the reciprocal axes of the conventional cell, and run from Γ up to the wave that doubles the primitive cell. A point with * is interpolated, which is least sure for the lowest branches, and can make a real mode imaginary. At ζ = 0 the longitudinal modes have their shift for that direction. On a superlattice under 10 Å across, a low mode with * can be off by half or more, as one was in our test of HfVGe. Only the lowest and the highest modes are listed, and … stands for the rest.", "The remaining notes are on the crystal's structure and ground state.", "The gap of a halide in r²SCAN is typically 25 to 35% too narrow, by our tests."], "structure": {"cell": {"a": 14.08, "c": 4.266}, "sites": [["Ba", "3f", 0.178, 0, 0], ["Ba", "3f", 0.6267, 0, 0], ["Ba", "6k", 0.1662, 0.4755, 0.5], ["Cl", "2c", "1/3", "2/3", 0], ["Cl", "3g", 0.8113, 0, 0.5], ["F", "1a", 0, 0, 0], ["F", "3f", 0.4386, 0, 0], ["F", "3g", 0.2797, 0, 0.5], ["F", "6j", 0.1823, 0.3759, 0], ["F", "6k", 0.1256, 0.6382, 0.5]], "relaxed_in": "r²SCAN", "starting_structure": "a calculated one from the Materials Project"}, "values": {"has_imaginary_modes": false, "highest_frequency_cm-1": 350, "optical_frequencies_at_gamma_cm-1": [45, 45, 49, 49, 50, 54, 55, 59, 59, 64, 64, 64, 66, 66, 67, 72, 76, 76, 79, 79, 93, 93, 101, 104, 104, 104, 109, 109, 110, 113, 114, 114, 115, 122, 122, 125, 125, 127, 127, 127, 127, 132, 132, 135, 135, 136, 137, 137, 138, 143, 143, 144, 152, 152, 163, 186, 189, 189, 190, 190, 192, 192, 193, 194, 196, 201, 201, 211, 215, 215, 222, 222, 222, 227, 227, 231, 234, 235, 237, 237, 239, 240, 240, 243, 245, 247, 247, 251, 251, 262, 262, 278, 278, 278, 288, 289, 289, 297, 297, 309, 309, 321, 335, 335, 337], "highest_longitudinal_frequency_at_gamma_cm-1": 350, "frequencies_at_zone_boundary_cm-1": {"M": [26, 28, 29, 29, 41, 43, 47, 50, 55, 55, 56, 59, 60, 61, 65, 66, 69, 74, 75, 75, 76, 78, 87, 89, 90, 93, 96, 102, 103, 106, 111, 111, 112, 114, 114, 122, 122, 124, 126, 126, 127, 127, 128, 130, 133, 134, 137, 137, 137, 137, 142, 144, 144, 144, 148, 149, 151, 162, 188, 189, 189, 190, 190, 191, 192, 195, 195, 197, 200, 208, 209, 218, 220, 220, 223, 224, 229, 231, 234, 235, 236, 237, 239, 240, 241, 241, 243, 243, 248, 250, 253, 254, 259, 278, 278, 278, 286, 288, 292, 295, 297, 299, 305, 326, 330, 335, 343, 347], "L": [50, 56, 57, 58, 62, 64, 66, 66, 68, 69, 71, 75, 76, 77, 81, 81, 83, 84, 84, 90, 92, 92, 97, 97, 98, 99, 105, 112, 113, 118, 122, 123, 123, 124, 124, 126, 126, 126, 126, 129, 129, 130, 135, 136, 137, 140, 140, 141, 141, 142, 143, 145, 146, 149, 151, 152, 155, 175, 179, 181, 184, 186, 188, 190, 191, 193, 193, 200, 206, 210, 211, 211, 213, 214, 214, 215, 217, 222, 223, 223, 223, 226, 227, 228, 228, 228, 228, 229, 238, 240, 243, 255, 256, 258, 275, 277, 280, 285, 290, 297, 298, 302, 304, 306, 307, 315, 329, 329], "A": [54, 56, 56, 64, 64, 66, 66, 66, 66, 70, 70, 75, 75, 77, 78, 78, 81, 87, 87, 88, 90, 91, 92, 92, 95, 105, 105, 113, 114, 114, 122, 122, 125, 125, 126, 126, 126, 126, 127, 130, 130, 130, 136, 136, 137, 137, 139, 139, 141, 141, 143, 145, 145, 150, 153, 153, 156, 175, 180, 180, 185, 185, 189, 189, 190, 191, 194, 200, 208, 208, 211, 211, 215, 215, 215, 217, 217, 220, 223, 223, 223, 227, 227, 227, 227, 227, 228, 230, 233, 244, 244, 255, 257, 257, 279, 279, 283, 284, 284, 297, 299, 302, 302, 307, 307, 316, 329, 329]}, "dispersion_cm-1": {"(ζ, 0, 0)": {"ζ = 0": [0, 0, 0, 44, 44, 49, 49, 50, 54, 55, 59, 59, 64, 64, 64, 66, 66, 67, 72, 76, 76, 79, 79, "…", 321, 335, 335, 337, 350], "ζ = 1/4*": [14, 15, 29, 38, 42, 44, 47, 48, 52, 54, 56, 59, 63, 64, 66, "…", 326, 330, 335, 342, 348], "ζ = 1/2": [26, 28, 29, 29, 41, 43, 47, 50, 55, 55, 56, 59, 60, 61, 65, "…", 326, 330, 335, 343, 347]}, "(ζ, ζ, 0)": {"ζ = 0": [0, 0, 0, 44, 44, 49, 49, 50, 54, 55, 59, 59, 64, 64, 64, 66, 66, 67, 72, 76, 76, 79, 79, "…", 321, 335, 335, 337, 350], "ζ = 1/3*": [30, 30, 31, 32, 32, 33, 52, 52, 56, 56, 58, 60, 60, 65, 66, 66, 67, 67, 75, 75, 75, 83, 83, "…", 299, 299, 302, 328, 328, 339, 339, 348], "ζ = 1/2": [26, 28, 29, 29, 41, 43, 47, 50, 55, 55, 56, 59, 60, 61, 65, "…", 326, 330, 335, 343, 347]}, "(0, 0, ζ)": {"ζ = 0": [0, 0, 0, 44, 44, 49, 49, 50, 54, 55, 59, 59, 63, 63, 64, 66, 66, 68, 76, 76, 76, 79, 79, 93, 93, "…", 309, 309, 321, 325, 335, 335, 337], "ζ = 1/4*": [37, 37, 51, 51, 52, 58, 58, 58, 61, 66, 66, 68, 70, 70, 77, 78, 78, 81, 84, 84, 92, 92, 92, "…", 302, 302, 303, 308, 317, 329, 329], "ζ = 1/2": [54, 56, 56, 64, 64, 66, 66, 66, 66, 70, 70, 75, 75, 77, 78, 78, 81, 87, 87, 88, 90, 91, 92, 92, "…", 299, 302, 302, 307, 307, 316, 329, 329]}}, "density_of_states": {"bin_width_cm-1": 20, "percent_of_modes": [0, 1, 6, 8, 7, 7, 15, 7, 1, 8, 7, 11, 6, 3, 5, 4, 3, 0]}, "mean_frequency_cm-1": 168, "mean_frequency_by_element_cm-1": {"Ba": 105, "Cl": 134, "F": 217}, "debye_temperature_of_the_mean_frequency_K": 322, "widest_gap_cm-1": 0, "zero_point_energy_meV_per_atom": 31.3, "vibrational_free_energy_meV_per_atom": {"50 K": 31, "100 K": 26, "200 K": 7, "298 K": -24, "600 K": -160, "1000 K": -401}, "vibrational_entropy_J_per_K_mol_atoms": {"50 K": 4.0, "100 K": 12.1, "200 K": 25.3, "298 K": 34.3, "600 K": 51.2, "1000 K": 63.8}, "isochoric_heat_capacity_J_per_K_mol_atoms": {"50 K": 7.6, "100 K": 15.7, "200 K": 21.7, "298 K": 23.4, "600 K": 24.5, "1000 K": 24.8}, "isochoric_specific_heat_at_298_K_J_per_g_K": 0.385, "mean_on_site_force_constant_N_per_m": {"Ba": 111, "Cl": 40, "F": 58}, "rms_displacement_along_one_axis_at_298_K_Å": {"Ba": 0.1, "Cl": 0.125, "F": 0.133}, "rms_displacement_along_one_axis_at_0_K_Å": {"Ba": 0.038, "Cl": 0.062, "F": 0.07}, "rms_displacement_by_axis_at_298_K_Å": {"Ba": {"c": 0.101, "perpendicular to c": 0.1}, "Cl": {"c": 0.118, "perpendicular to c": 0.128}, "F": {"c": 0.139, "perpendicular to c": 0.13}}}, "ground_state": {"method": "r²SCAN", "program": "dft", "energy_above_hull_meV_per_atom": 5, "magnetic_order": "none"}, "notes_on_the_results": {"notes": ["The zone's boundary is listed only where a wave doubles the cell. The softest mode there has 79% of its kinetic energy on Ba and 16% on F, and moves the atoms mostly along c.", "The spectrum has no gap wider than 6 cm⁻¹."]}, "run_times": {"this_property": ["r²SCAN single point (36 atoms, 24 k-points): 40 s on 4 vCPUs (AMD EPYC).", "r²SCAN single point, 103 runs: from 11 s (36 atoms, 24 k-points) to 71 s (72 atoms, 12 k-points) on 16 vCPUs, summing to 51 min.", "r²SCAN DFPT permittivity and Born charges with their ground state (36 atoms, 24 k-points, further k-points of its own for the field's response): 31 s on 16 vCPUs (AMD EPYC).", "phonopy, phonon spectrum and thermal properties from given force constants (36 atoms): 6 s on 4 vCPUs (AMD EPYC).", "phonopy, phonon density of states from given force constants (36 atoms): 3 s on 4 vCPUs (AMD EPYC).", "phonopy, phonon dispersion from given force constants (36 atoms): 2 s on 4 vCPUs (AMD EPYC).", "Together these used 14 vCPU-hours."]}}